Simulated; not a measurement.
{"formula": "SrZnMn(PO4)2", "space_group": "P-1", "property": "band gap", "method": {"name": "HSE06, without phonons or spin–orbit coupling", "program": "dft", "known_error": "We have no test on such salts of divalent manganese, and in our tests on ten ionic halides without moments, to which it gave 4 to 6 eV, HSE06 was 1.1 to 2.6 eV narrower than the measured band gap."}, "notes": ["Whether the gap is direct is judged in the zone of the magnetic cell, which is twice as large as the crystal's primitive cell and folds its bands.", "Excitations within a partly filled d shell can absorb light far below this gap.", "The remaining notes are on the crystal's structure and ground state.", "r²SCAN+U can choose the wrong magnetic order, or give one to a crystal that really has none."], "values": {"band_gap_eV": 4.93, "gap_type": "indirect, but nearly direct", "least_direct_gap_eV": 4.95, "sizes_of_the_largest_moments_within_atomic_spheres_μB": {"Mn": 4.18}}, "structure": {"cell": {"a": 5.463, "b": 6.906, "c": 9.427, "alpha": 110.5, "beta": 102.04, "gamma": 97.72}, "sites": [["Sr", "2i", 0.2395, 0.2988, 0.047], ["Zn", "2i", 0.0059, 0.1202, 0.3583], ["Mn", "2i", 0.3731, 0.6665, 0.4415], ["P", "2i", 0.164, 0.4831, 0.7021], ["P", "2i", 0.3909, 0.9176, 0.2236], ["O", "2i", 0.016, 0.2527, 0.5841], ["O", "2i", 0.0422, 0.3811, 0.3063], ["O", "2i", 0.2044, 0.9493, 0.0936], ["O", "2i", 0.2627, 0.5025, 0.8695], ["O", "2i", 0.3234, 0.6935, 0.22], ["O", "2i", 0.3289, 0.0311, 0.7839], ["O", "2i", 0.3582, 0.0732, 0.3836], ["O", "2i", 0.3867, 0.5554, 0.6405]], "relaxed_in": "r²SCAN+U (U = 1.7 eV on Mn)", "starting_structure": "a calculated one from the Materials Project"}, "ground_state": {"method": "r²SCAN+U", "program": "dft", "energy_above_hull_meV_per_atom": 14, "band_gap_eV": 3.83, "magnetic_order": "antiferromagnetic"}, "run_times": {"this_property": ["HSE06 single point with band energies (52 atoms, 12 k-points, bands at 7 k-points, spin-polarised): 1.8 min on 32 vCPUs (AMD EPYC)."]}}